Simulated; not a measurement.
{"material": "amorphous SiO₂/largely crystalline HfO₂ with an oxide layer of 75% Sn and 25% Ce", "family": "dipole layers between amorphous silica and largely crystalline hafnia", "design": {"dopant": "Sn", "codopant": "Ce", "share": 25}, "added_cations_1e14_per_cm2": {"Ce": 1.81, "Sn": 5.44}, "method": "Learned potentials made this structure. NEP89 quenched the two films, and PET-MAD relaxed them, and then, with every mass set to 25 u, melted the middle of the stack at 5000 K, held it at 3200 K for 4.5 ps, cooled it to 1400 K in 9 ps and then to 100 K, and relaxed it. r²SCAN at 500 eV (PAW, Γ point, dipole correction) then relaxed it for up to 12 steps, towards 0.12 eV/Å. Atoms tagged 0 stayed where the potentials put them, and those tagged 2 moved as one body. The undoped stacks' and crystalline oxides' values were calculated beforehand in the DFT code, with the same PAW files. A threshold shift is the vacuum step of a blank, which is the same stack with a layer of HfO₂, less this stack's.", "check_against_measurements": "This method missed its check: for six elements, differences between mean shifts were 0.32 V off, where 0.25 was allowed and predicting no change gives 0.44. That supports a large change's direction, and not its size. The other quantities are unchecked. No measured shift was compared for Ce. No measured shift was compared for Sn.", "limits": "There is no silicon channel, gate metal or fixed charge, and the layer was put at the interface by hand. The potentials have no explicit long-range electrostatics. PET-MAD's energies favour large dipoles more than r²SCAN's do, so it probably exaggerates differences between layers. The slab's free faces can set its gap. The melt's height is fixed by an assumed volume for each oxide, which the added thickness mostly repeats.", "note": "This is one small glass. Its step scatters from glass to glass by 0.6 to 1.2 V, depending on the layer, so only the mean of many is a prediction. A state's shares are as the DFT code divides it among the atoms, and another division would give other shares.", "zero_of_the_shifts": "The blank only adds HfO₂ to HfO₂, which should shift nothing, yet its vacuum step lies 0.26 ± 0.05 V from that of the stack with no layer, for an unknown cause. So the zero of these shifts is unsure by about that much, and those from the blank were mostly more negative than the measured ones. This layer's mean shift is negative from the blank and positive from the stack with no layer, so the calculation doesn't show which way it moves a threshold.", "threshold_shift_of_all_cells_V": {"mean": -0.17, "standard_error": 0.061, "cells": 120, "mean_from_the_stack_with_no_layer": 0.108}, "r2SCAN": {"vacuum_step_hafnia_less_silica_eV": -1.341, "slab_gap_eV": 1.406, "highest_filled_state_shares": {"O": 0.94, "Si": 0.0, "Hf": 0.04, "Sn": 0.01, "Ce": 0.0}, "lowest_empty_state_shares": {"O": 0.04, "Si": 0.0, "Hf": 0.0, "Sn": 0.0, "Ce": 0.95}, "threshold_shift_V": -0.603, "largest_force_left_eV_per_angstrom": 0.095, "dopants": {"Ce": {"effective_coordination_number": 5.57, "oxygen_bond_angstrom": 2.279, "share_of_its_oxygens_on_Si": 0.33, "share_of_its_oxygens_on_Hf": 0.42}, "Sn": {"effective_coordination_number": 5.2, "oxygen_bond_angstrom": 2.049, "share_of_its_oxygens_on_Si": 0.3, "share_of_its_oxygens_on_Hf": 0.48}}, "Si_O_Si_bridges": 42, "oxygens_on_one_Si": 12, "O_O_bonds": 0}, "structure_from_the_learned_potentials": {"cell_angstrom": [10.5, 10.5, 30.0], "elements": "O O O O O Si Si O Si Si Si Si O O O O O O Si O O O Si O Si Si O Si Si O O O O O O Si O O O O Si O O O O Si Si Si O O O Si Si Si O O O O O O O Si O O O Si O O Si Si O O Hf Hf O Hf Hf O Hf O O O O O Hf O O O O Hf O O Hf Hf Hf Hf Hf O Hf O O Hf Hf O O O O O O O O Hf O O Hf O Hf O O O O O Hf O O Hf O O O O O Hf O O O O Hf O Hf O O O Hf O O Sn O O O O O O Ce O O Sn Sn Sn O Sn O O O Ce O O Sn O", "tags": "111000101010110100111100010011000101110011101011010100111101110001110000212121122211121111122121111122212111222222222221211111122122211121121222111111111111111111111111", "positions_angstrom": [[7.832, 0.372, 10.666], [1.38, 7.787, 10.111], [8.15, 8.204, 12.313], [3.056, 2.138, 5.604], [9.836, 2.84, 7.896], [6.588, 8.017, 8.853], [0.637, 4.457, 12.465], [6.633, 6.939, 7.649], [2.848, 8.228, 9.649], [5.746, 5.693, 7.161], [4.36, 2.014, 11.138], [9.728, 3.36, 6.342], [9.795, 9.385, 10.535], [1.219, 0.346, 12.379], [7.892, 8.933, 8.698], [2.877, 1.61, 10.728], [4.562, 0.267, 6.771], [6.863, 2.815, 7.836], [6.755, 7.478, 11.954], [4.336, 2.545, 12.678], [6.524, 1.173, 13.285], [6.521, 7.394, 10.351], [1.737, 2.535, 6.437], [1.404, 1.349, 7.513], [3.181, 6.99, 7.016], [0.651, 6.341, 10.267], [0.522, 5.616, 8.845], [4.098, 9.515, 7.637], [9.632, 8.231, 11.641], [2.865, 8.945, 13.284], [2.936, 9.624, 8.789], [5.341, 8.984, 8.527], [10.031, 4.957, 6.467], [9.313, 4.897, 17.075], [1.696, 6.51, 6.615], [1.393, 1.63, 11.387], [3.772, 8.279, 10.945], [3.83, 6.44, 12.949], [3.284, 7.019, 8.651], [5.412, 4.876, 8.522], [1.334, 9.534, 13.345], [0.438, 1.642, 10.065], [6.718, 5.928, 12.589], [1.871, 3.975, 7.206], [7.52, 1.419, 18.808], [6.883, 3.196, 6.242], [7.586, 0.185, 16.225], [5.416, 2.256, 13.87], [3.531, 8.483, 6.515], [8.765, 4.421, 14.614], [0.426, 2.668, 5.481], [3.948, 7.998, 12.521], [5.512, 3.273, 8.636], [0.095, 1.511, 8.469], [9.717, 6.809, 10.866], [3.745, 4.749, 15.211], [1.394, 5.39, 11.344], [1.216, 2.94, 12.319], [6.562, 4.777, 6.112], [5.416, 0.795, 11.045], [0.908, 9.76, 14.897], [8.706, 10.052, 9.554], [9.449, 0.382, 8.371], [4.343, 6.039, 6.436], [8.344, 2.953, 5.634], [6.879, 1.24, 11.646], [5.075, 3.099, 10.173], [5.572, 8.28, 12.743], [0.892, 5.282, 7.307], [4.426, 1.811, 6.394], [4.299, 2.592, 7.818], [5.72, 2.302, 5.546], [7.439, 1.71, 24.089], [0.484, 2.561, 20.459], [2.186, 0.567, 24.508], [7.223, 7.854, 20.352], [3.938, 1.717, 24.088], [5.601, 9.332, 20.807], [9.153, 0.166, 19.187], [2.183, 5.82, 24.516], [0.436, 2.97, 22.509], [9.186, 8.26, 24.457], [5.422, 4.073, 17.223], [2.254, 4.632, 17.203], [4.082, 2.653, 20.462], [5.691, 0.566, 24.511], [2.239, 6.818, 20.593], [9.604, 4.41, 11.959], [2.119, 9.338, 20.758], [7.493, 2.757, 20.406], [9.176, 4.105, 20.869], [0.433, 5.496, 22.701], [3.934, 6.97, 24.086], [0.038, 8.861, 16.433], [9.186, 9.628, 22.979], [2.098, 5.216, 19.276], [5.573, 5.267, 19.053], [9.162, 1.574, 20.715], [3.817, 8.102, 20.29], [3.717, 6.587, 18.418], [9.184, 5.818, 24.519], [0.435, 1.713, 24.089], [5.687, 9.631, 22.983], [0.411, 1.126, 18.944], [5.686, 5.822, 24.515], [8.972, 6.858, 20.279], [3.923, 9.495, 18.794], [2.131, 4.038, 20.946], [7.438, 0.245, 22.691], [5.685, 3.009, 24.463], [9.187, 3.005, 24.471], [2.185, 9.634, 22.979], [2.183, 8.262, 24.452], [0.435, 8.222, 22.499], [7.436, 6.967, 24.088], [0.435, 0.248, 22.693], [9.186, 4.377, 22.996], [7.445, 2.968, 22.51], [5.682, 8.263, 24.458], [4.745, 2.011, 15.292], [3.937, 8.222, 22.5], [3.867, 4.124, 19.148], [0.515, 8.035, 20.265], [5.469, 6.78, 20.474], [9.213, 7.452, 15.919], [2.396, 0.49, 18.676], [6.246, 10.293, 17.096], [7.441, 8.217, 22.501], [3.935, 5.495, 22.703], [0.647, 9.144, 18.369], [3.939, 0.248, 22.695], [5.686, 4.383, 22.993], [2.188, 3.008, 24.463], [6.806, 6.823, 18.321], [2.395, 1.655, 17.064], [5.776, 4.111, 20.809], [0.434, 6.969, 24.085], [1.245, 7.063, 16.043], [5.769, 0.146, 19.111], [9.185, 0.562, 24.509], [7.49, 9.31, 19.075], [7.438, 5.494, 22.702], [2.183, 4.381, 22.992], [3.938, 2.97, 22.506], [6.763, 5.931, 15.445], [9.368, 5.243, 19.111], [7.48, 9.471, 15.141], [0.845, 5.086, 13.953], [7.413, 2.771, 11.529], [5.811, 1.543, 20.708], [4.285, 1.526, 18.713], [0.488, 6.492, 18.845], [6.751, 7.902, 16.409], [7.504, 4.268, 18.874], [4.576, 7.333, 15.599], [5.183, 5.727, 14.216], [7.887, 4.206, 12.809], [3.073, 6.32, 16.435], [6.219, 3.738, 14.014], [3.655, 3.123, 16.638], [0.262, 8.427, 12.778], [7.729, 1.74, 15.846], [9.027, 10.235, 17.018], [7.423, 3.778, 16.383], [2.351, 1.564, 20.413], [9.456, 9.386, 20.766], [10.194, 5.714, 15.453], [0.447, 3.924, 19.032]]}, "structure_after_r2SCAN": {"cell_angstrom": [10.5, 10.5, 30.0], "elements": "O O O O O Si Si O Si Si Si Si O O O O O O Si O O O Si O Si Si O Si Si O O O O O O Si O O O O Si O O O O Si Si Si O O O Si Si Si O O O O O O O Si O O O Si O O Si Si O O Hf Hf O Hf Hf O Hf O O O O O Hf O O O O Hf O O Hf Hf Hf Hf Hf O Hf O O Hf Hf O O O O O O O O Hf O O Hf O Hf O O O O O Hf O O Hf O O O O O Hf O O O O Hf O Hf O O O Hf O O Sn O O O O O O Ce O O Sn Sn Sn O Sn O O O Ce O O Sn O", "tags": "111000101010110100111100010011000101110011101011010100111101110001110000212121122211121111122121111122212111222222222221211111122122211121121222111111111111111111111111", "positions_angstrom": [[8.024, 0.247, 10.715], [1.498, 7.703, 10.23], [8.249, 8.159, 12.214], [3.056, 2.138, 5.604], [9.836, 2.84, 7.896], [6.588, 8.017, 8.853], [0.805, 4.261, 12.335], [6.633, 6.939, 7.649], [2.904, 8.225, 9.663], [5.746, 5.693, 7.161], [4.441, 1.894, 11.03], [9.728, 3.36, 6.342], [9.919, 9.215, 10.41], [1.393, 0.178, 12.263], [7.892, 8.933, 8.698], [2.984, 1.442, 10.586], [4.562, 0.267, 6.771], [6.863, 2.815, 7.836], [6.876, 7.398, 11.893], [4.397, 2.3, 12.603], [6.653, 1.033, 13.123], [6.56, 7.335, 10.313], [1.737, 2.535, 6.437], [1.404, 1.349, 7.513], [3.181, 6.99, 7.016], [0.772, 6.247, 10.288], [0.522, 5.616, 8.845], [4.098, 9.515, 7.637], [9.748, 8.141, 11.599], [2.986, 8.736, 13.231], [2.936, 9.624, 8.789], [5.341, 8.984, 8.527], [10.031, 4.957, 6.467], [9.474, 4.627, 16.847], [1.696, 6.51, 6.615], [1.531, 1.479, 11.298], [3.914, 8.284, 10.893], [4.014, 6.264, 12.732], [3.284, 7.019, 8.651], [5.412, 4.876, 8.522], [1.495, 9.401, 13.265], [0.493, 1.575, 10.051], [6.905, 5.827, 12.463], [1.871, 3.975, 7.206], [7.685, 1.099, 18.538], [6.883, 3.196, 6.242], [7.777, -0.069, 15.947], [5.549, 2.091, 13.728], [3.531, 8.483, 6.515], [8.905, 4.24, 14.406], [0.426, 2.668, 5.481], [4.09, 7.852, 12.435], [5.512, 3.273, 8.636], [0.095, 1.511, 8.469], [9.853, 6.658, 10.96], [3.899, 4.513, 14.994], [1.56, 5.217, 11.242], [1.429, 2.768, 12.264], [6.562, 4.777, 6.112], [5.563, 0.743, 10.828], [1.136, 9.661, 14.824], [8.802, 9.967, 9.531], [9.449, 0.382, 8.371], [4.343, 6.039, 6.436], [8.344, 2.953, 5.634], [6.993, 1.163, 11.51], [5.085, 3.097, 10.173], [5.695, 8.155, 12.72], [0.892, 5.282, 7.307], [4.426, 1.811, 6.394], [4.299, 2.592, 7.818], [5.72, 2.302, 5.546], [7.619, 1.316, 23.807], [0.656, 2.202, 20.176], [2.366, 0.173, 24.227], [7.405, 7.524, 20.065], [4.118, 1.323, 23.807], [5.784, 8.979, 20.513], [9.3, -0.159, 18.932], [2.363, 5.427, 24.235], [0.615, 2.576, 22.228], [9.366, 7.866, 24.176], [5.597, 3.862, 16.962], [2.383, 4.389, 16.948], [4.243, 2.305, 20.174], [5.87, 0.173, 24.23], [2.426, 6.461, 20.329], [9.789, 4.146, 11.783], [2.302, 8.972, 20.495], [7.654, 2.404, 20.135], [9.353, 3.734, 20.588], [0.613, 5.102, 22.42], [4.113, 6.577, 23.804], [0.23, 8.62, 16.221], [9.366, 9.234, 22.698], [2.259, 4.886, 19.026], [5.751, 4.956, 18.818], [9.327, 1.219, 20.448], [4.0, 7.759, 20.018], [3.919, 6.286, 18.179], [9.363, 5.425, 24.237], [0.615, 1.319, 23.808], [5.867, 9.238, 22.702], [0.561, 0.791, 18.659], [5.865, 5.429, 24.234], [9.138, 6.5, 20.04], [4.093, 9.179, 18.518], [2.324, 3.654, 20.653], [7.618, -0.149, 22.409], [5.865, 2.615, 24.182], [9.366, 2.611, 24.19], [2.365, 9.24, 22.698], [2.362, 7.868, 24.17], [0.615, 7.828, 22.217], [7.616, 6.574, 23.807], [0.615, -0.145, 22.412], [9.365, 3.984, 22.715], [7.625, 2.574, 22.228], [5.862, 7.869, 24.176], [4.978, 1.817, 15.183], [4.116, 7.829, 22.218], [4.025, 3.77, 18.827], [0.699, 7.698, 20.016], [5.652, 6.433, 20.243], [9.373, 7.221, 15.713], [2.543, 0.16, 18.364], [6.429, 10.03, 16.806], [7.62, 7.823, 22.22], [4.115, 5.101, 22.421], [0.896, 8.832, 18.109], [4.119, -0.145, 22.414], [5.866, 3.989, 22.712], [2.367, 2.614, 24.182], [7.002, 6.491, 18.103], [2.53, 1.416, 16.82], [5.93, 3.746, 20.52], [0.614, 6.576, 23.804], [1.419, 6.843, 15.831], [5.925, -0.175, 18.832], [9.364, 0.168, 24.228], [7.648, 8.973, 18.754], [7.618, 5.101, 22.42], [2.363, 3.987, 22.711], [4.117, 2.576, 22.225], [6.9, 5.702, 15.286], [9.537, 4.906, 18.878], [7.673, 9.214, 14.873], [0.994, 4.916, 13.808], [7.483, 2.7, 11.346], [5.968, 1.185, 20.426], [4.473, 1.222, 18.389], [0.645, 6.17, 18.599], [6.944, 7.671, 16.22], [7.675, 3.934, 18.607], [4.728, 7.1, 15.388], [5.326, 5.523, 14.035], [8.043, 4.102, 12.602], [3.235, 6.073, 16.217], [6.346, 3.578, 13.792], [3.818, 2.88, 16.489], [0.338, 8.356, 12.768], [7.934, 1.488, 15.587], [9.191, 9.953, 16.767], [7.576, 3.53, 16.142], [2.53, 1.196, 20.101], [9.606, 9.016, 20.473], [10.346, 5.501, 15.284], [0.618, 3.593, 18.767]]}, "run_times": ["melt and quench of 2 cells with the learned potential PET-MAD, 64 runs (168 atoms): 2,030 to 7,468 s each on 4 vCPUs (AMD EPYC, Intel Xeon).", "r²SCAN relaxation, 128 runs (168 atoms): 374 to 7,427 s each on 16 vCPUs (AMD EPYC, Intel Xeon).", "HSE06 single point, 3 runs (168 atoms): 549 to 1,929 s each on 16 vCPUs (AMD EPYC, Intel Xeon)."]}